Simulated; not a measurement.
{"formula": "ScRuCuAl", "space_group": "Pmmm", "property": "relaxed structure and formation energy", "method": {"name": "r²SCAN", "program": "dft", "known_error": "On alloys and other crystals with few anions or none in our tests, it missed measured formation enthalpies by 0.05 eV per atom and volumes by 1.5% on average. Its competing phases and elements may have used any of our builds. Put on one zero, their energies agreed within 0.13 meV per atom in nine of ten, but about one magnetic run in fifty ended in another state."}, "notes": ["A learned potential took the relaxation's first steps, and DFT finished it. No distortion of lower symmetry was looked for, except any that an order of spins or orbitals brings, so the crystal may be unstable against one.", "The hull is built from a list of measured and predicted phases of these elements, in the same method. Most of those were relaxed by a learned potential and then loosely by DFT, which in a few left the potential's cell as it was.", "In our tests the cohesive energies of 22 transition metals missed by 0.4 eV per atom on average, and a compound carries its elements' errors in proportion.", "The states at the Fermi level are averaged over about 0.1 eV.", "The formation energy is relative to hcp Sc (ferromagnetic in r²SCAN, unlike the real metal; the moments lower that metal by about 40 meV per Sc atom), hcp Ru, fcc Cu and fcc Al.", "Our list of phases has no other structure of this formula, so none was compared."], "values": {"formation_energy_eV_per_atom": -0.505, "energy_above_hull_meV_per_atom": 60, "cohesive_energy_eV_per_atom": 4.96, "band_gap_eV": 0.0, "states_at_fermi_level_per_eV_per_atom": 0.48, "unenhanced_sommerfeld_coefficient_mJ_per_K2_per_mol_of_atoms": 1.13, "density_g_per_cm3": 6.67, "volume_Å3_per_atom": 14.72, "magnetic_order": "none", "dimensions_of_bonding": 3, "is_polar": false, "nearest_neighbours_Å": {"Cu–Al": 2.65, "Sc–Ru": 2.65}, "neighbours": {"Sc": "4 Ru at 2.65 Å, 4 Cu at 2.70 Å, 4 Al at 3.03 Å and 2 Sc at 3.20 Å", "Ru": "4 Sc at 2.65 Å, 4 Al at 2.70 Å, 4 Cu at 3.03 Å and 2 Ru at 3.20 Å", "Cu": "4 Al at 2.65 Å, 4 Sc at 2.70 Å and 4 Ru at 3.03 Å", "Al": "4 Cu at 2.65 Å, 4 Ru at 2.70 Å and 4 Sc at 3.03 Å"}, "shortest_distances_of_other_pairs_Å": {"Cu–Cu": 3.2, "Al–Al": 3.2}, "lowest_mixture_of_other_formulas": [{"formula": "Sc2RuCu2", "space_group": "I4/mmm", "share_of_atoms": 0.412, "formation_energy_eV_per_atom": -0.431, "structure_is_by_analogy": true}, {"formula": "Ru3CuAl4", "space_group": "Pmmm", "share_of_atoms": 0.309, "formation_energy_eV_per_atom": -0.694, "structure_is_from": "Alexandria"}, {"formula": "Sc6Ru5Al7", "space_group": "P6_3/mcm", "share_of_atoms": 0.186, "formation_energy_eV_per_atom": -0.714, "structure_is_by_analogy": true}, {"formula": "ScCu2Al", "space_group": "Fm-3m", "share_of_atoms": 0.093, "formation_energy_eV_per_atom": -0.435, "structure_is_from": "the Materials Project"}], "energy_above_that_mixture_meV_per_atom": 60}, "structure": {"cell": {"a": 3.202, "b": 4.217, "c": 4.361}, "sites": [["Sc", "1a", 0, 0, 0], ["Ru", "1f", 0.5, 0.5, 0], ["Cu", "1d", 0.5, 0, 0.5], ["Al", "1g", 0, 0.5, 0.5]], "relaxed_in": "r²SCAN", "before_relaxation": {"source": "a calculated one from the Alexandria database", "space_group": "Pmmm", "cell": {"a": 3.236, "b": 4.254, "c": 4.382}, "sites": [["Sc", "1a", 0, 0, 0], ["Ru", "1f", 0.5, 0.5, 0], ["Cu", "1d", 0.5, 0, 0.5], ["Al", "1g", 0, 0.5, 0.5]]}}, "notes_on_the_results": {"notes": ["No lower state came from starting with parallel or opposed spins."]}, "run_times": {"relaxation_and_ground_state": ["The learned potential PET-MAD, first guess at the structure, which DFT may not use (4 atoms): 11 s on 4 vCPUs (AMD EPYC).", "r²SCAN single point, 11 runs: from 7 s (4 atoms, 560 k-points, light settings) to 22 s (8 atoms, 280 k-points, spin-polarised, light settings) on 4 vCPUs (Intel Xeon), summing to 2.4 min.", "r²SCAN relaxation (4 atoms, 576 k-points, 6 steps): 16 s on 4 vCPUs (Intel Xeon).", "r²SCAN relaxation (4 atoms, 3,600 k-points, 4 steps): 14 s on 16 vCPUs (Intel Xeon).", "r²SCAN single point with band energies (4 atoms, 756 k-points, bands at 570 k-points): 18 s on 4 vCPUs (Intel Xeon).", "Together these used 16 vCPU-minutes."]}}